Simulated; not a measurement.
{"material": "amorphous SiO₂/largely crystalline HfO₂ with an oxide layer of 50% Sr and 50% V", "family": "dipole layers between amorphous silica and largely crystalline hafnia", "design": {"dopant": "V", "codopant": "Sr", "share": 50}, "added_cations_1e14_per_cm2": {"Sr": 3.63, "V": 3.63}, "method": "Learned potentials made this structure. NEP89 quenched the two films, and PET-MAD relaxed them, and then, with every mass set to 25 u, melted the middle of the stack at 5000 K, held it at 3200 K for 4.5 ps, cooled it to 1400 K in 9 ps and then to 100 K, and relaxed it. r²SCAN at 500 eV (PAW, Γ point, dipole correction) then relaxed it for up to 12 steps, towards 0.12 eV/Å. Atoms tagged 0 stayed where the potentials put them, and those tagged 2 moved as one body. The undoped stacks' and crystalline oxides' values were calculated beforehand in the DFT code, with the same PAW files. A threshold shift is the vacuum step of a blank, which is the same stack with a layer of HfO₂, less this stack's.", "check_against_measurements": "This method missed its check: for six elements, differences between mean shifts were 0.32 V off, where 0.25 was allowed and predicting no change gives 0.44. That supports a large change's direction, and not its size. The other quantities are unchecked. Measured with Sr alone, in other stacks: the most negative of five caps of unknown dose (Kirsch et al., Applied Physics Letters, 2008), whose shifts were 0.25 to 0.6 V in size (Sivasubramani et al., VLSI Symposium 2007). No measured shift was compared for V.", "limits": "There is no silicon channel, gate metal or fixed charge, and the layer was put at the interface by hand. The potentials have no explicit long-range electrostatics. PET-MAD's energies favour large dipoles more than r²SCAN's do, so it probably exaggerates differences between layers. The slab's free faces can set its gap. The melt's height is fixed by an assumed volume for each oxide, which the added thickness mostly repeats.", "note": "This is one small glass. Its step scatters from glass to glass by 0.6 to 1.2 V, depending on the layer, so only the mean of many is a prediction. A state's shares are as the DFT code divides it among the atoms, and another division would give other shares.", "zero_of_the_shifts": "The blank only adds HfO₂ to HfO₂, which should shift nothing, yet its vacuum step lies 0.26 ± 0.05 V from that of the stack with no layer, for an unknown cause. So the zero of these shifts is unsure by about that much, and those from the blank were mostly more negative than the measured ones.", "threshold_shift_of_all_cells_V": {"mean": -0.648, "standard_error": 0.08, "cells": 126, "mean_from_the_stack_with_no_layer": -0.387}, "r2SCAN": {"vacuum_step_hafnia_less_silica_eV": 0.753, "slab_gap_eV": 2.107, "highest_filled_state_shares": {"Si": 0.0, "O": 0.94, "Hf": 0.06, "Sr": 0.0, "V": 0.0}, "lowest_empty_state_shares": {"Si": 0.0, "O": 0.22, "Hf": 0.04, "Sr": 0.0, "V": 0.74}, "threshold_shift_V": -2.836, "largest_force_left_eV_per_angstrom": 0.109, "dopants": {"Sr": {"effective_coordination_number": 5.38, "oxygen_bond_angstrom": 2.523, "share_of_its_oxygens_on_Si": 0.39, "share_of_its_oxygens_on_Hf": 0.48}, "V": {"effective_coordination_number": 3.96, "oxygen_bond_angstrom": 1.725, "share_of_its_oxygens_on_Si": 0.06, "share_of_its_oxygens_on_Hf": 0.69}}, "Si_O_Si_bridges": 45, "oxygens_on_one_Si": 6, "O_O_bonds": 0}, "structure_from_the_learned_potentials": {"cell_angstrom": [10.5, 10.5, 30.0], "elements": "Si Si Si O O Si O Si O O O O O Si O Si O Si O O O Si O O Si O O O O O Si Si Si O Si Si O Si O O O O Si O Si O O O O O Si Si O O O Si Si O O O Si O O Si O O O O O O O O Hf O O O Hf O O O O O O O O O O O Hf Hf O O O O Hf O Hf Hf Hf Hf Hf O O O O Hf O Hf O Hf Hf O O O O Hf O O Hf O Hf Hf Hf O O Hf Hf O Hf Hf O O O O Hf O O O O O O O O O Sr V O O O O O O O O O O V O V V Sr O Sr Sr O O", "tags": "1000001001111010101000100000111111001100000110100011111111101111011010001222122122122221111112211121212112121222112111222112211122122121112212211111111111111111111111", "positions_angstrom": [[3.773, 5.179, 11.98], [4.351, 6.326, 9.043], [2.448, 8.462, 8.194], [2.838, 4.144, 6.354], [7.627, 9.33, 5.496], [5.653, 1.527, 7.943], [5.244, 0.63, 9.235], [7.677, 0.293, 6.19], [6.146, 0.677, 6.624], [2.15, 2.226, 12.768], [7.651, 9.283, 14.371], [4.032, 6.117, 10.638], [4.932, 5.333, 13.16], [7.079, 5.138, 6.296], [7.629, 8.31, 11.996], [1.261, 4.443, 6.604], [1.828, 3.395, 10.392], [0.442, 7.311, 6.545], [4.044, 9.342, 11.072], [1.574, 8.473, 6.81], [0.241, 3.421, 5.802], [9.214, 2.897, 6.119], [8.837, 5.764, 12.372], [8.537, 1.519, 5.46], [8.112, 7.9, 6.126], [5.745, 7.101, 8.884], [7.882, 7.853, 7.747], [10.353, 6.924, 7.995], [9.881, 4.225, 10.464], [7.988, 0.4, 12.237], [0.321, 7.261, 9.51], [7.226, 9.648, 12.875], [8.54, 7.106, 11.469], [1.147, 6.024, 10.148], [7.291, 6.694, 8.736], [4.309, 4.074, 7.032], [6.08, 6.511, 15.209], [4.928, 6.692, 14.138], [3.362, 9.729, 8.542], [4.557, 2.524, 7.345], [8.149, 4.062, 5.735], [8.451, 0.153, 7.608], [8.473, 1.536, 8.477], [9.888, 7.75, 10.757], [3.936, 10.462, 9.884], [7.405, 5.312, 7.888], [1.41, 8.457, 9.465], [3.285, 7.091, 8.108], [7.002, 2.208, 8.546], [9.685, 7.836, 5.692], [4.427, 9.24, 12.699], [9.352, 4.255, 12.006], [7.868, 6.426, 10.176], [10.496, 3.819, 13.098], [8.259, 3.02, 11.991], [8.848, 1.529, 11.541], [0.595, 2.252, 13.23], [8.961, 1.258, 9.966], [10.367, 1.414, 12.048], [4.376, 4.826, 8.467], [2.803, 2.552, 11.335], [4.051, 3.561, 11.637], [2.371, 5.569, 12.616], [0.831, 4.463, 9.797], [0.984, 4.418, 8.223], [3.116, 1.186, 10.544], [3.107, 9.342, 13.584], [9.368, 2.627, 7.717], [3.466, 6.974, 14.761], [7.318, 6.586, 5.562], [1.026, 5.926, 5.966], [5.529, 4.662, 6.107], [1.321, 10.144, 20.283], [3.897, 6.489, 22.718], [6.384, 1.242, 24.477], [3.897, 9.988, 22.719], [4.169, 4.969, 19.223], [6.426, 6.489, 22.52], [1.179, 6.485, 22.541], [5.387, 6.384, 18.204], [6.383, 4.74, 24.474], [3.585, 1.235, 24.538], [10.477, 1.164, 20.888], [8.824, 8.237, 24.54], [1.139, 4.735, 24.497], [6.384, 8.245, 24.47], [9.153, 2.982, 22.726], [4.792, 3.008, 19.102], [9.06, 1.178, 19.168], [6.672, 10.07, 20.439], [10.082, 7.922, 13.676], [10.192, 3.004, 19.064], [3.177, 6.847, 19.634], [6.426, 9.996, 22.516], [2.436, 6.486, 24.12], [1.444, 7.628, 16.174], [4.516, 8.211, 18.95], [9.268, 4.888, 19.003], [10.271, 1.234, 23.02], [6.426, 2.994, 20.404], [7.677, 9.987, 24.105], [5.415, 8.414, 20.763], [1.18, 9.987, 22.54], [8.323, 9.772, 19.371], [3.056, 9.656, 19.409], [2.435, 2.984, 24.12], [3.189, 4.493, 17.41], [10.268, 4.734, 23.023], [0.362, 6.153, 18.719], [7.677, 6.486, 24.107], [2.436, 9.986, 24.121], [9.153, 9.985, 22.724], [0.531, 8.278, 20.626], [0.288, 1.666, 14.647], [6.428, 2.985, 22.518], [1.108, 3.005, 20.452], [5.195, 1.108, 20.832], [5.188, 4.672, 20.915], [7.676, 2.983, 24.106], [3.584, 8.236, 24.537], [5.015, 4.738, 23.001], [0.398, 0.797, 16.451], [6.977, 5.874, 16.928], [1.181, 2.98, 22.538], [3.899, 2.987, 22.722], [1.361, 6.361, 20.387], [4.149, 1.027, 19.04], [0.344, 0.022, 18.527], [5.014, 8.24, 22.999], [5.016, 1.238, 23.0], [2.413, 1.528, 20.001], [1.14, 8.237, 24.498], [8.823, 4.733, 24.538], [5.546, 10.041, 18.723], [10.269, 8.236, 23.022], [8.605, 4.324, 17.052], [7.73, 1.374, 20.721], [3.9, 8.53, 16.946], [1.14, 1.238, 24.497], [8.826, 1.233, 24.539], [10.471, 4.819, 20.918], [9.154, 6.486, 22.728], [3.583, 4.738, 24.535], [4.04, 1.592, 17.062], [9.731, 8.211, 18.127], [7.598, 2.795, 16.824], [2.046, 10.148, 15.927], [1.477, 2.472, 16.94], [7.181, 2.122, 18.401], [8.11, 6.469, 18.453], [9.169, 1.562, 17.11], [2.415, 4.496, 20.175], [5.695, 10.251, 12.879], [7.814, 4.282, 20.125], [6.213, 3.99, 16.584], [3.252, 3.358, 15.019], [9.09, 8.407, 14.949], [7.336, 2.044, 15.373], [3.079, 2.951, 16.648], [2.733, 8.589, 15.74], [1.694, 5.37, 15.169], [8.593, 7.127, 15.926], [5.518, 3.082, 14.243], [1.594, 7.872, 12.308], [5.154, 7.817, 12.974], [9.843, 9.526, 15.975]]}, "structure_after_r2SCAN": {"cell_angstrom": [10.5, 10.5, 30.0], "elements": "Si Si Si O O Si O Si O O O O O Si O Si O Si O O O Si O O Si O O O O O Si Si Si O Si Si O Si O O O O Si O Si O O O O O Si Si O O O Si Si O O O Si O O Si O O O O O O O O Hf O O O Hf O O O O O O O O O O O Hf Hf O O O O Hf O Hf Hf Hf Hf Hf O O O O Hf O Hf O Hf Hf O O O O Hf O O Hf O Hf Hf Hf O O Hf Hf O Hf Hf O O O O Hf O O O O O O O O O Sr V O O O O O O O O O O V O V V Sr O Sr Sr O O", "tags": "1000001001111010101000100000111111001100000110100011111111101111011010001222122122122221111112211121212112121222112111222112211122122121112212211111111111111111111111", "positions_angstrom": [[3.987, 5.078, 11.918], [4.351, 6.326, 9.043], [2.448, 8.462, 8.194], [2.838, 4.144, 6.354], [7.627, 9.33, 5.496], [5.653, 1.527, 7.943], [5.293, 0.587, 9.205], [7.677, 0.293, 6.19], [6.146, 0.677, 6.624], [2.315, 2.326, 12.721], [7.938, 9.346, 14.406], [4.047, 6.142, 10.63], [5.295, 5.212, 12.893], [7.079, 5.138, 6.296], [7.849, 8.398, 11.975], [1.261, 4.443, 6.604], [1.88, 3.288, 10.303], [0.442, 7.311, 6.545], [4.257, 9.248, 11.019], [1.574, 8.473, 6.81], [0.241, 3.421, 5.802], [9.214, 2.897, 6.119], [8.901, 5.766, 12.374], [8.537, 1.519, 5.46], [8.112, 7.9, 6.126], [5.745, 7.101, 8.884], [7.882, 7.853, 7.747], [10.353, 6.924, 7.995], [9.958, 4.245, 10.469], [8.14, 0.478, 12.309], [0.391, 7.205, 9.507], [7.45, 9.675, 12.918], [8.618, 7.105, 11.463], [1.269, 5.984, 10.132], [7.291, 6.694, 8.736], [4.309, 4.074, 7.032], [6.728, 6.081, 14.857], [5.456, 6.478, 13.978], [3.362, 9.729, 8.542], [4.557, 2.524, 7.345], [8.149, 4.062, 5.735], [8.451, 0.153, 7.608], [8.473, 1.536, 8.477], [9.974, 7.659, 10.74], [4.016, 10.394, 9.886], [7.405, 5.312, 7.888], [1.439, 8.433, 9.466], [3.285, 7.091, 8.108], [7.002, 2.208, 8.546], [9.685, 7.836, 5.692], [4.729, 9.042, 12.614], [9.462, 4.277, 12.023], [7.866, 6.464, 10.185], [10.609, 3.832, 13.088], [8.348, 3.058, 12.014], [8.964, 1.575, 11.539], [0.763, 2.285, 13.169], [8.968, 1.275, 9.963], [10.511, 1.514, 11.945], [4.376, 4.826, 8.467], [2.93, 2.526, 11.256], [4.193, 3.529, 11.363], [2.646, 5.414, 12.698], [0.913, 4.422, 9.801], [0.984, 4.418, 8.223], [3.181, 1.087, 10.57], [3.427, 9.024, 13.53], [9.368, 2.627, 7.717], [4.112, 6.761, 14.788], [7.318, 6.586, 5.562], [1.026, 5.926, 5.966], [5.529, 4.662, 6.107], [2.111, 10.098, 20.123], [4.727, 6.448, 22.55], [7.214, 1.202, 24.31], [4.727, 9.948, 22.552], [4.961, 4.899, 19.055], [7.256, 6.448, 22.353], [2.009, 6.444, 22.374], [6.14, 6.372, 17.989], [7.213, 4.7, 24.307], [4.415, 1.194, 24.37], [11.283, 1.13, 20.722], [9.654, 8.196, 24.373], [1.969, 4.695, 24.33], [7.214, 8.205, 24.303], [9.984, 2.941, 22.558], [5.571, 2.94, 18.935], [9.846, 1.139, 19.076], [7.457, 10.01, 20.275], [10.279, 8.066, 13.495], [11.04, 2.952, 18.873], [3.972, 6.784, 19.478], [7.256, 9.955, 22.349], [3.266, 6.445, 23.953], [1.918, 7.559, 15.875], [5.276, 8.17, 18.795], [10.082, 4.816, 18.85], [11.101, 1.193, 22.853], [7.218, 2.939, 20.246], [8.507, 9.946, 23.938], [6.206, 8.358, 20.583], [2.011, 9.946, 22.372], [9.116, 9.73, 19.208], [3.849, 9.607, 19.29], [3.266, 2.944, 23.953], [3.965, 4.344, 17.239], [11.098, 4.693, 22.856], [1.178, 6.098, 18.519], [8.507, 6.446, 23.94], [3.266, 9.945, 23.954], [9.983, 9.944, 22.556], [1.321, 8.231, 20.432], [0.582, 1.56, 14.533], [7.258, 2.944, 22.35], [1.923, 2.965, 20.293], [6.003, 1.054, 20.662], [6.011, 4.636, 20.713], [8.506, 2.942, 23.939], [4.414, 8.195, 24.369], [5.845, 4.698, 22.834], [1.095, 0.765, 16.312], [7.712, 5.808, 16.799], [2.011, 2.94, 22.371], [4.729, 2.947, 22.554], [2.162, 6.319, 20.218], [4.941, 0.968, 18.897], [1.124, -0.022, 18.35], [5.844, 8.199, 22.832], [5.846, 1.198, 22.833], [3.193, 1.485, 19.8], [1.97, 8.197, 24.33], [9.653, 4.692, 24.371], [6.327, 9.969, 18.538], [11.1, 8.196, 22.855], [9.411, 4.261, 16.877], [8.531, 1.307, 20.603], [4.394, 8.412, 16.827], [1.97, 1.197, 24.33], [9.656, 1.192, 24.372], [11.28, 4.78, 20.732], [9.984, 6.445, 22.561], [4.413, 4.697, 24.368], [4.734, 1.438, 16.907], [10.49, 8.15, 17.971], [8.408, 2.724, 16.741], [2.661, 10.08, 15.758], [2.192, 2.486, 16.512], [7.924, 2.024, 18.296], [8.883, 6.366, 18.302], [9.908, 1.552, 17.028], [3.223, 4.45, 20.001], [5.888, 10.146, 12.871], [8.661, 4.168, 19.979], [6.986, 3.93, 16.593], [4.165, 3.249, 14.824], [9.459, 8.525, 14.873], [8.098, 2.043, 15.266], [3.873, 2.824, 16.419], [3.28, 8.487, 15.575], [2.349, 5.205, 15.361], [9.061, 7.187, 15.817], [6.47, 3.394, 14.208], [1.807, 7.638, 12.33], [5.556, 7.672, 12.852], [10.374, 9.561, 15.844]]}, "run_times": ["melt and quench of 2 cells with the learned potential PET-MAD, 64 runs (166 atoms): 2,007 to 5,670 s each on 4 vCPUs (AMD EPYC, Intel Xeon).", "r²SCAN relaxation, 128 runs (166 atoms): 115 to 1,144 s each on 16 vCPUs (AMD EPYC, Intel Xeon).", "HSE06 single point, 4 runs (166 atoms): 723 to 1,045 s each on 16 vCPUs (AMD EPYC, Intel Xeon)."]}